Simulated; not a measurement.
{"formula": "LaVO4", "space_group": "I4_1/a", "property": "Bader charges", "method": {"name": "r²SCAN, with Bader's analysis of the density", "program": "our DFT code", "known_error": "In our tests on over 100 crystals, our DFT code's and VASP's mean charges of an element differed by 0.01 e in the median, and by about 0.3 e at most, in perchlorates, where our DFT code's match a calculation with all the electrons."}, "notes": ["A Bader charge is not an oxidation state: in a salt it's usually smaller, and in an alloy it also counts how the atoms share the space.", "Our own script averages the atoms' charges, and gives any maximum of the density on a bond between two like atoms of a non-metal or metalloid to those atoms.", "The remaining notes are on the crystal's structure and ground state.", "In our tests on thirteen oxides of pentavalent V, the gap in r²SCAN was from 13% narrower than the measured one to 30% wider, and more often wider."], "caution": "The crystal's structure or ground state is in some doubt; see the notes after the results.", "values": {"mean_charges_e": {"La": 2.28, "V": 2.29, "O": -1.14}, "mean_basin_volumes_Å3": {"La": 17.7, "V": 7.1, "O": 14.0}}, "structure": {"origin_choice": 2, "cell": {"a": 5.199, "c": 11.951}, "sites": [["La", "4a", 0, 0.25, 0.125], ["V", "4b", 0, 0.25, 0.625], ["O", "16f", 0.1269, 0.0022, 0.7025]], "relaxed_in": "r²SCAN", "starting_structure": "a guess, made by putting other elements into a known structure and scaling its cell"}, "ground_state": {"method": "r²SCAN", "program": "our DFT code", "energy_above_hull_meV_per_atom": 18, "magnetic_order": "none"}, "notes_on_the_results": {"notes": ["The remaining notes are on the crystal's structure and ground state.", "The crystal's relaxation began in space group C2/c with 12 atoms in the primitive cell, and ended within 0.03 Å of the higher symmetry of space group I4_1/a.", "The crystal lies 18 meV per atom above another structure of this formula, one from the Materials Project in space group I4_1/amd.", "Another structure of this formula, a measured one (COD 2300278) in space group P2_1/c, lies 8 meV per atom below the crystal."]}, "run_times": {"this_property": ["Our DFT code, r²SCAN single point with Bader charges (12 atoms, 245 k-points): 15 s on 4 vCPUs (AMD EPYC)."]}}